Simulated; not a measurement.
{"series": "The resistivity of foreign atoms on the Al site 2d of CuAl", "what_changes": "the foreign element", "about": "These values are gathered from the members' own records, and the series may have further members that aren't given here. A pair of members is compared in the methods that have both. The methods disagree on it if two put it in opposite orders, each by more than any stated margin, and it's otherwise too close to tell if one is within that margin. Signs are counted likewise. A percentage is null where the mean size is within the margin. Agreement between methods doesn't show that they're right.", "quantities": [{"quantity": "the added resistivity in the dilute limit, in µΩ·cm per at.%, as a mean over directions", "methods_and_checks": ["The cold residual resistivity of a lone relaxed defect, by plane-wave PAW DFT, with no spin–orbit coupling. This method passed its lab check on elemental metals. The main method differed from the measured residual resistivities of 67 solutes and vacancies, in 12 elemental metals, by 30% on average, where our limit for passing is 35%. The 6 vacancies were off by a factor of 1.6 on average (5 too high), and the 12 solutes in cobalt by a factor of 1.6 on average (11 too low). The worst was a magnetic solute, too low by a factor of 4.9 in r²SCAN, but within a quarter in three other functionals. The main method differed from 6 less certain values, among them Ru's only two, by a factor of 2.3 on average. We found no measurement for Rh, Ir or a compound."], "members": [{"member": "H bound to a vacancy on the Al site 2d", "r²SCAN": 6.53, "PBEsol": 5.95, "RPBE": 5.97, "LAK": 6.74}, {"member": "F bound to a vacancy on the Al site 2d", "note": "In r²SCAN it's only metastable, since the same atoms are 0.71 eV lower as a pair: F at a vacancy of Cu, near Cu on the Al site 2d.", "r²SCAN": 18.8, "PBEsol": 17.5, "RPBE": 16.6, "LAK": 19.0}, {"member": "Mg", "r²SCAN": 2.01, "PBEsol": 1.85, "RPBE": 1.83, "LAK": 2.03}, {"member": "Si", "r²SCAN": 2.07, "PBEsol": 1.97, "RPBE": 2.17, "LAK": 2.08}, {"member": "Cl bound to a vacancy on the Al site 2d", "note": "In r²SCAN it's only metastable, since the same atoms are 0.16 eV lower as a pair: Cl at a vacancy of Cu, near Cu on the Al site 2d.", "r²SCAN": 19.8, "PBEsol": 19.2, "RPBE": 18.6, "LAK": 19.9}, {"member": "Ti", "r²SCAN": 25.8, "PBEsol": 26.3, "RPBE": 25.6, "LAK": 25.5}, {"member": "Co", "note": "Its final runs have a smearing of 0.03 eV, in place of our usual 0.1, unless this note says otherwise. In r²SCAN it lies 1.0 eV above two separate defects, Co on the Cu site 4i (number 1) and Cu on the Al site 2d, so it's probably only metastable against parting into those. It has a moment only in r²SCAN, and r²SCAN tends to overstate metals' moments.", "r²SCAN": 8.84, "PBEsol": 15.1, "RPBE": 14.7}, {"member": "Ni", "note": "In r²SCAN it lies 0.7 eV above two separate defects, Ni on the Cu site 4i (number 1) and Cu on the Al site 2d, so it's probably only metastable against parting into those.", "r²SCAN": 6.98, "PBEsol": 6.48, "RPBE": 6.22, "LAK": 6.87}, {"member": "Ru", "note": "In r²SCAN it lies 1.4 eV above two separate defects, Ru on the Cu site 4i (number 2) and Cu on the Al site 2d, so it's probably only metastable against parting into those.", "r²SCAN": 24.5, "PBEsol": 23.0, "RPBE": 22.3, "LAK": 24.7}, {"member": "W", "note": "In r²SCAN it lies 1.2 eV above two separate defects, W on the Cu site 4i (number 2) and Cu on the Al site 2d, so it's probably only metastable against parting into those.", "r²SCAN": 47.7, "PBEsol": 47.1, "RPBE": 46.1, "LAK": 47.2}], "agreement": {"margin": 0.1, "PBEsol against r²SCAN": {"on_each_member's_sign": {"agree": 10, "disagree": 0}, "on_each_pair's_order": {"agree": 44, "disagree": 0, "too_close_to_tell": 1}, "mean_difference": 0.142, "mean_absolute_difference_as_percent_of_the_mean_size": 7.4, "mean_absolute_difference_in_changes_between_members_as_percent_of_their_mean_size": 12.1}, "RPBE against r²SCAN": {"on_each_member's_sign": {"agree": 10, "disagree": 0}, "on_each_pair's_order": {"agree": 44, "disagree": 0, "too_close_to_tell": 1}, "mean_difference": -0.294, "mean_absolute_difference_as_percent_of_the_mean_size": 9.1, "mean_absolute_difference_in_changes_between_members_as_percent_of_their_mean_size": 13.8}, "LAK against r²SCAN": {"on_each_member's_sign": {"agree": 9, "disagree": 0}, "on_each_pair's_order": {"agree": 35, "disagree": 0, "too_close_to_tell": 1}, "mean_difference": -0.0189, "mean_absolute_difference_as_percent_of_the_mean_size": 1.1, "mean_absolute_difference_in_changes_between_members_as_percent_of_their_mean_size": 1.7}}}]}